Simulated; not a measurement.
{"formula": "FeRuP", "space_group": "P4/nmm", "property": "Mössbauer parameters", "of": {"nucleus": "99Ru"}, "method": {"name": "r²SCAN", "program": "dft", "known_error": "In our tests its isomer shifts missed 11 measured ones by 0.06 mm/s on average, of a range of 1.9."}, "notes": ["The parameters are for atoms at rest. Velocities are for the γ ray of 89.4 keV. The coupling is eQVzz, for the excited level's tabulated quadrupole moment Q of +231 mb (Stone, IAEA, INDC(NDS)-0833, 2021).", "The hyperfine field rests on the calculated magnetic order, leaves out its orbital and dipolar parts, which can be as large, and isn't given as a value. In our tests on two oxides, with parallel spins, it was 0.9 and 2.9 times the measured one.", "The isomer shift is against Ru metal, from the density at the nucleus by a straight line that is fitted to the measured shifts of 11 sites. Four of those are complex ions, which we calculated in salts of our own choice. We haven't compared this nucleus's calculated couplings with measured ones.", "The gradients are those of the magnetic state, whose order, uneven filling of the orbitals or slight distortion can give a site a gradient or an asymmetry that the structure's symmetry forbids.", "The gradient at Ru depends on how its open d shell is filled, which spin–orbit coupling, left out here, can change. In our tests on four salts of Fe with nearly degenerate d orbitals, the splittings were mostly 1.6 to 3 times too large.", "The remaining notes are on the crystal's structure and ground state.", "r²SCAN puts the magnetic metals Cr, Fe and Co too low in energy beside many of their compounds, so one that has been made can seem unstable, most of all where that element is among its competing phases.", "In square sheets of Fe in tetrahedra, r²SCAN gives moments that are too large, and often a gap. Real crystals with such sheets are mostly metals, with smaller moments or, as in FeSe and LiFeAs, no magnetic order.", "r²SCAN can give a metal moments that are too large, or that the real one lacks, and can choose the wrong order."], "values": {"sites": {"Ru": {"isomer_shift_mm_per_s": -0.67, "quadrupole_coupling_mm_per_s": -0.12, "Vzz_1e21_V_per_m2": -1.57, "asymmetry": 0, "Vzz_axis": "along c (towards a neighbouring P)", "contact_hyperfine_field_T": null}}}, "structure": {"origin_choice": 2, "cell": {"a": 3.481, "c": 6.068}, "sites": [["Fe", "2a", 0.75, 0.25, 0], ["Ru", "2c", 0.25, 0.25, 0.3562], ["P", "2c", 0.25, 0.25, 0.7289]], "relaxed_in": "r²SCAN", "starting_structure": "a calculated one from the Alexandria database"}, "ground_state": {"method": "r²SCAN", "program": "dft", "energy_above_hull_meV_per_atom": 14, "magnetic_order": "antiferromagnetic"}, "notes_on_the_results": {"notes": ["At Ru the calculation gives a contact hyperfine field of size 20.6 T.", "By Löwdin's projections, Ru's d orbitals hold 7.52 electrons, and dxy + dx²−y² − (dxz + dyz)/2 − dz² is +0.14, with z along the axis of Vzz. These counts move charge from anions to cations, so they compare only between sites with like neighbours, and to about 0.03 electron. A positive imbalance makes Vzz more positive, but uneven p orbitals, which aren't counted, often outweigh it."]}, "run_times": {"this_property": ["r²SCAN single point with electric field gradients, 2 runs (12 atoms, spin-polarised): 13 s (588 k-points) and 29 s (1,296 k-points) on 16 vCPUs (Intel Xeon).", "r²SCAN single point (12 atoms, 588 k-points, spin-polarised): 18 s on 16 vCPUs (Intel Xeon).", "Together these used 16 vCPU-minutes."]}}